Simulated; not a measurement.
{"formula": "RaHfSe3", "space_group": "C2/m", "property": "relaxed structure and formation energy", "method": {"name": "r²SCAN+rVV10", "program": "dft", "known_error": "On compounds with a large volume per atom in our tests, it missed measured formation enthalpies by 0.06 eV per atom and volumes by 1.7% on average."}, "notes": ["A learned potential took the relaxation's first steps, and DFT finished it. No distortion of lower symmetry was looked for, except any that an order of spins or orbitals brings, so the crystal may be unstable against one.", "The values with spin–orbit coupling rest on a further run, with no atom moved. All the others leave it out.", "The hull is built from a list of measured and predicted phases of these elements, in the same method. Most of those were relaxed by a learned potential and then loosely by DFT, which in a few left the potential's cell as it was.", "In our tests the cohesive energies of 22 transition metals missed by 0.4 eV per atom on average, and a compound carries its elements' errors in proportion.", "A label such as Hf1 counts that element's sites, in the structure's order.", "The formation energy is relative to bcc Ra, hcp Hf and trigonal Se.", "Nearly all the compounds of Ra from which the hull is built are copies of like elements' compounds, so a missing competing phase is likelier than usual.", "Radium has no stable isotope, so this crystal is radioactive.", "Its two gaps alone don't show whether spin–orbit coupling has inverted the bands.", "With spin–orbit coupling a gap in r²SCAN+rVV10 is usually too narrow, unless the bands are inverted, so it needn't be nearer the real one than the gap without."], "caution": "Some of these results are doubtful; see the notes after them.", "values": {"formation_energy_eV_per_atom": -1.891, "energy_above_hull_meV_per_atom": 0, "cohesive_energy_eV_per_atom": 5.18, "band_gap_eV": 0.22, "gap_is_direct": true, "least_direct_gap_eV": 0.22, "density_g_per_cm3": 7.33, "volume_Å3_per_atom": 29.06, "magnetic_order": "none", "formation_energy_with_spin_orbit_eV_per_atom": -1.888, "band_gap_with_spin_orbit_eV": 0.05, "least_direct_gap_with_spin_orbit_eV": 0.05, "dimensions_of_bonding": 3, "is_polar": false, "nearest_neighbours_Å": {"Hf–Se": 2.66, "Ra–Se": 3.41}, "neighbours": {"Ra": "11 Se at 3.41 to 4.08 Å [1 more Se at 4.27 Å]", "Hf1": "6 Se (2 at 2.66 and 4 at 2.67 Å) and 2 Hf at 3.22 Å [HfSe₆ octahedron, angles 87 to 93°]", "Hf2": "6 Se (2 at 2.66 and 4 at 2.67 Å) and 2 Hf at 3.22 Å [HfSe₆ octahedron, angles 87 to 93°]", "Se1": "2 Hf at 2.66 Å (75° apart) and 3 Ra (1 at 3.41 and 2 at 3.64 Å)", "Se2": "2 Hf at 2.67 Å (74° apart) and 4 Ra at 3.55 to 4.08 Å"}, "lowest_mixture_of_other_formulas": [{"formula": "Ra3Hf2Se7", "space_group": "I4/mmm", "share_of_atoms": 0.8, "formation_energy_eV_per_atom": -1.956, "structure_is_by_analogy": true}, {"formula": "HfSe2", "space_group": "P-3m1", "share_of_atoms": 0.2, "formation_energy_eV_per_atom": -1.545, "structure_is_from": "the Materials Project"}], "energy_above_that_mixture_meV_per_atom": -17}, "structure": {"cell": {"a": 12.56, "b": 7.247, "c": 6.441, "beta": 97.57}, "sites": [["Ra", "4i", 0.3362, 0, 0.2565], ["Hf", "2a", 0, 0, 0], ["Hf", "2c", 0, 0, 0.5], ["Se", "4i", 0.17, 0, 0.7936], ["Se", "8j", 0.0864, 0.2531, 0.2724]], "relaxed_in": "r²SCAN+rVV10", "before_relaxation": {"source": "a guess, made by putting other elements into another crystal's structure, with its cell estimated from like compounds, by learned potentials and a fit to DFT's volumes", "space_group": "P-1", "cell": {"a": 6.421, "b": 7.295, "c": 7.327, "alpha": 60.45, "beta": 85.29, "gamma": 84.95}, "sites": [["Ra", "2i", 0.2439, 0.3399, 0.3352], ["Hf", "1a", 0, 0, 0], ["Hf", "1d", 0.5, 0, 0], ["Se", "2i", 0.2325, 0.3388, 0.8183], ["Se", "2i", 0.2331, 0.8495, 0.3365], ["Se", "2i", 0.2835, 0.8143, 0.8458]]}}, "notes_on_the_results": {"notes": ["With a gap as narrow as this crystal's, r²SCAN+rVV10 can put the wrong valley lowest, as it does in Ge.", "The crystal's relaxation began in space group P-1 with 10 atoms in the primitive cell, and ended within 0.03 Å of the higher symmetry of space group C2/m.", "Through its 11 Se, Ra shares faces with 4 Ra and 5 Hf, edges with 4 Ra and 1 Hf, and corners with 6 Ra and 5 Hf. Through its 6 Se, Hf1 shares faces with 6 Ra and 2 Hf, and corners with 4 Ra. Through its 6 Se, Hf2 shares faces with 4 Ra and 2 Hf, edges with 2 Ra, and corners with 6 Ra.", "Another structure of this formula, one built by analogy with a form of BaHfSe₃, in space group P-1, lies 1 meV per atom above the crystal, which counts as a tie, and has nearly the same volume.", "No moments survive from a start with parallel spins.", "The band gap is direct, at Γ. The valence bands are as high at a point near k = (0, 0, 0.14), to within 0.01 eV. Here k is in the reciprocal axes of the conventional cell.", "In r²SCAN+rVV10, a gap as narrow as this crystal's is often half the real one, or less."]}, "run_times": {"relaxation_and_ground_state": ["The learned potential PET-MAD, first guess at the structure, which DFT may not use (10 atoms): 11 s on 4 vCPUs (AMD EPYC).", "r²SCAN+rVV10 single point, 3 runs (10 atoms): from 22 s (48 k-points, spin-polarised, light settings) to 69 s (192 k-points) on 16 vCPUs (Intel Xeon), summing to 1.9 min.", "r²SCAN+rVV10 single point, 2 runs (10 atoms, 48 k-points): 42 s (light settings) and 1.7 min on 4 vCPUs (Intel Xeon).", "r²SCAN+rVV10 relaxation, 2 runs (10 atoms): 55 s (140 k-points, 2 steps) and 1.9 min (64 k-points, 13 steps) on 16 vCPUs.", "r²SCAN+rVV10 single point with band energies, 2 runs (10 atoms, 100 k-points): 31 s (bands at 22 k-points) and 52 s (bands at 258 k-points) on 16 vCPUs (Intel Xeon).", "r²SCAN+rVV10+SOC single point with band energies, 2 runs (10 atoms, 48 k-points): 2.1 min (bands at 12 k-points) and 23 min (with a search for the band edges over many further k-points) on 16 vCPUs (Intel Xeon).", "Together these used 8.5 vCPU-hours."]}}